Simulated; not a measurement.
{"formula": "Sr3Zn2In", "space_group": "Cmmm", "property": "optical response and colour of a metal", "method": {"name": "r²SCAN", "program": "dft", "known_error": "In our tests on 21 metals, its reflectance near 633 nm missed the measured one by 4 percentage points in the median, but by 19 to 28 in copper, TiN and AuAl₂, and in an earlier test by 38 in VN."}, "notes": ["The spectrum is that of independent particles, without local fields or spin–orbit coupling. The free electrons' damping isn't calculated, but taken as 0.1 eV. The transitions between bands are smeared by 0.1 eV, and their lifetimes, which would smooth peaks and dips, are left out.", "A reflectance is a flat surface's at normal incidence, and the colour is that of its mirror reflection in daylight. They and ε are means over polarisations. The film is free-standing and has that mean ε, and the sunlight is AM1.5G. The sphere is far smaller than the wavelength, and a value for a range is a mean over photon energy.", "The lowest plasmon is taken as the first energy at which ε₁ rises through zero with an ε₂ under 2, or under 5 if that zero is sharp. The strongest peak of energy loss can lie far higher. Over 8 eV ε₁ often grazes zero, so the plasmon can be many eV wide, and another zero could have counted. Its energy hasn't been tested against measurement."], "structure": {"cell": {"a": 5.571, "b": 16.695, "c": 3.979}, "sites": [["Sr", "2a", 0, 0, 0], ["Sr", "4i", 0, 0.329, 0], ["Zn", "4j", 0, 0.1623, 0.5], ["In", "2c", 0.5, 0, 0.5]], "relaxed_in": "r²SCAN", "starting_structure": "a guess, made by putting other elements into a known structure and scaling its cell"}, "values": {"unscreened_plasma_energy_of_free_electrons_eV": 4.59, "least_unscreened_plasma_energy_over_polarisations_eV": 4.32, "polarisation_of_plasmon_and_onset": "along c", "lowest_plasmon_eV": 9.55, "interband_onset_eV": null, "reflectance_percent": {"450 nm": 63, "550 nm": 61, "633 nm": 61, "650 nm": 61}, "permittivity_at_633_nm": {"ε1": -7.7, "ε2": 12}, "interband_ε2": {"0.5 eV": 69, "0.75 eV": 28, "1 eV": 19, "1.25 eV": 14, "1.5 eV": 13, "2 eV": 12, "3 eV": 4.4, "5 eV": 4.7}, "plasmonic_quality_−ε1/ε2_at_633_nm": 0.62, "colour_CIELAB": {"L*": 82, "a*": 0, "b*": -1, "C*": 1}, "sunlight_absorbed_by_an_opaque_piece_percent": 33, "daylight_through_a_10_nm_film_percent": 37, "width_of_hyperbolic_range_eV": 0.0, "absorption_of_a_small_sphere_in_water_um2_per_um3": {"400 to 700 nm": 34, "700 to 1350 nm": 7.3}, "mean_interband_ε2_from_800_to_2500_nm": 24}, "ground_state": {"method": "r²SCAN", "program": "dft", "energy_above_hull_meV_per_atom": 48, "magnetic_order": "none"}, "notes_on_the_results": {"notes": ["The free electrons' plasma energy is 4.59 eV (4.3 along a, 4.4 along b and 5.0 along c). The plasmon is given for light polarised along c, where the crystal conducts best. With the transitions between bands, the lowest plasmon lies at 9.55 eV, where that polarisation's ε₁ rises through zero and ε₂, with the free electrons' part, is 0.58.", "Up to 8 eV, the mean ε₂ of the transitions between bands has local peaks of 4.7 at 4.9 eV and 1.8 at 7.5 eV. For light polarised along c, the ε₂ of the transitions between bands is already over 1 at 0.3 eV, the lowest energy that is looked at, so no onset is given. A clear window, in which it stays under 1 just above the plasmon, is looked for only where the plasmon lies under 5 eV.", "Between 0.5 and 5 eV, a small sphere of it in water absorbs with its most prominent peak at 3.36 eV, where its cross-section for each volume is 94 μm² per μm³ and ε is −2.7 + 3.4i for the polarisation that absorbs most. The sphere's plasmon needs ε₁ near −3.5 and a small ε₂."]}, "run_times": {"this_property": ["r²SCAN single point with independent-particle optics (6 atoms, 320 k-points, 160-point k-mesh for the optics, 101 bands, k·p interpolation between the k-points): 59 s on 4 vCPUs (Intel Xeon)."]}}